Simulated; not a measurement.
{"formula": "Mg3Ag5", "space_group": "P4/mmm", "property": "optical response and colour of a metal", "method": {"name": "r²SCAN", "program": "dft", "known_error": "In our tests on 21 metals, its reflectance near 633 nm missed the measured one by 4 percentage points in the median, but by 19 to 28 in copper, TiN and AuAl₂, and in an earlier test by 38 in VN."}, "notes": ["The spectrum is that of independent particles, without local fields or spin–orbit coupling. The free electrons' damping isn't calculated, but taken as 0.1 eV. The transitions between bands are smeared by 0.1 eV, and their lifetimes, which would smooth peaks and dips, are left out.", "A reflectance is a flat surface's at normal incidence, and the colour is that of its mirror reflection in daylight. They and ε are means over polarisations. The film is free-standing and has that mean ε, and the sunlight is AM1.5G. The sphere is far smaller than the wavelength, and a value for a range is a mean over photon energy. The dip is the lowest clear local minimum from 390 to 750 nm, and its place is only rough.", "r²SCAN puts the filled d bands of Ag too high, so any transitions from them begin too low, in a true metal by some tenths of an eV.", "The lowest plasmon is taken as the first energy at which ε₁ rises through zero with an ε₂ under 2, or under 5 if that zero is sharp. The strongest peak of energy loss can lie far higher."], "values": {"unscreened_plasma_energy_of_free_electrons_eV": 7.69, "least_unscreened_plasma_energy_over_polarisations_eV": 7.21, "polarisation_of_plasmon_and_onset": "none, as they are those of the mean ε", "lowest_plasmon_eV": 7.57, "interband_onset_eV": null, "reflectance_percent": {"450 nm": 64, "550 nm": 81, "633 nm": 87, "650 nm": 88}, "permittivity_at_633_nm": {"ε1": -17, "ε2": 5.7}, "dip_in_reflectance": {"wavelength_nm": 460, "reflectance_percent": 64}, "interband_ε2": {"0.5 eV": 89, "0.75 eV": 45, "1 eV": 15, "1.25 eV": 8.9, "1.5 eV": 6.8, "2 eV": 4.9, "3 eV": 5.3, "5 eV": 3.0}, "plasmonic_quality_−ε1/ε2_at_633_nm": 2.9, "colour_CIELAB": {"L*": 92, "a*": 3, "b*": 12, "C*": 12}, "sunlight_absorbed_by_an_opaque_piece_percent": 15, "daylight_through_a_10_nm_film_percent": 44, "width_of_hyperbolic_range_eV": 0.0, "absorption_of_a_small_sphere_in_water_um2_per_um3": {"400 to 700 nm": 22, "700 to 1350 nm": 1.2}, "mean_interband_ε2_from_800_to_2500_nm": 30}, "structure": {"cell": {"a": 3.374, "c": 12.477}, "sites": [["Mg", "1a", 0, 0, 0], ["Mg", "2h", 0.5, 0.5, 0.3711], ["Ag", "1b", 0, 0, 0.5], ["Ag", "2g", 0, 0, 0.2494], ["Ag", "2h", 0.5, 0.5, 0.1227]], "relaxed_in": "r²SCAN", "starting_structure": "a calculated one from the Open Quantum Materials Database"}, "ground_state": {"method": "r²SCAN", "program": "dft", "energy_above_hull_meV_per_atom": 13, "magnetic_order": "none"}, "notes_on_the_results": {"notes": ["The free electrons' plasma energy is 7.69 eV (7.9 across c and 7.2 along c). With the transitions between bands, the lowest plasmon lies at 7.57 eV, where the mean ε₁ rises through zero and ε₂, with the free electrons' part, is 1.3. By axis, the lowest plasmons are: 7.55 eV across c and 7.62 eV along c.", "Up to 8 eV, the mean ε₂ of the transitions between bands has a local peak of 7.8 at 2.8 eV. It is already over 1 at 0.3 eV, the lowest energy that is looked at, so no onset is given. A clear window, in which it stays under 1 just above the plasmon, is looked for only where the plasmon lies under 5 eV.", "At 633 nm, depending on the polarisation, it reflects 84% across c and 93% along c, a contrast of 10 points by the unrounded values.", "The absorption of a small sphere of it in water has no strong, clear peak between 0.5 and 5 eV, but rises to 138 μm² per μm³ by 5 eV. The sphere's plasmon needs ε₁ near −3.5 and a small ε₂.", "From 7.55 eV to 7.61 eV, ε₁ is negative for one polarisation and positive for another. But to count as hyperbolic it has to be larger in size than ε₂ in both, and no such range is 0.05 eV wide. Within that stretch it comes nearest at 7.58 eV, where ε is 0.04 + 1.3i across c and −0.03 + 1.3i along c."]}, "run_times": {"this_property": ["r²SCAN single point with independent-particle optics (8 atoms, 486 k-points, 108 bands, k·p interpolation between the k-points): 70 s on 4 vCPUs (AMD EPYC)."]}}